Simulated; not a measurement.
{"formula": "LiAlSiO4", "space_group": "R3", "property": "spin–orbit splittings at the band edges", "method": {"name": "r²SCAN with spin–orbit coupling", "program": "dft", "known_error": "In our tests on 11 semiconductors with no atom heavier than tellurium, r²SCAN's split-off energies were typically 5% under the measured ones (in Carrier and Wei, arXiv:cond-mat/0403409), while its gaps are usually too narrow, and its spin splittings have had only one test against measurement (Sakano et al., arXiv:1205.3005)."}, "notes": ["The bands, and so the gap, were made self-consistent with spin–orbit coupling, with no atom moved.", "Coordinates of k are in the reciprocal axes of the conventional cell.", "The remaining notes are on the crystal's structure and ground state.", "The gap in r²SCAN is typically 20 to 30% too narrow, by our tests."], "values": {"r²SCAN_gap_without_the_coupling_eV": 5.88, "r²SCAN_gap_with_the_coupling_eV": 5.88, "valence_top_at": "near k = (0, 0, 0.5)", "conduction_bottom_at": "Γ", "valence_spin_splitting_meV": 0, "conduction_spin_splitting_meV": 0, "conduction_spin_splitting_coefficient_α_eV_Å": "under 0.05"}, "structure": {"cell": {"a": 13.473, "c": 8.986}, "sites": [["Li", "9b", 0.0168, 0.2061, 0], ["Li", "9b", 0.1438, 0.6869, 0.164], ["Al", "9b", 0.0177, 0.2147, 0.3317], ["Al", "9b", 0.1362, 0.6783, 0.4983], ["Si", "9b", 0.0111, 0.2091, 0.6662], ["Si", "9b", 0.1365, 0.6829, 0.8327], ["O", "9b", 0.0107, 0.3417, 0.3321], ["O", "9b", 0.0116, 0.6745, 0.8329], ["O", "9b", 0.0673, 0.2009, 0.5085], ["O", "9b", 0.0865, 0.2098, 0.807], ["O", "9b", 0.1036, 0.216, 0.1848], ["O", "9b", 0.1996, 0.7335, 0.6727], ["O", "9b", 0.2138, 0.7623, 0.9708], ["O", "9b", 0.2156, 0.1173, 0.683]], "relaxed_in": "r²SCAN", "starting_structure": "a measured one from the Crystallography Open Database"}, "ground_state": {"method": "r²SCAN", "program": "dft", "energy_above_hull_meV_per_atom": 0, "magnetic_order": "none"}, "notes_on_the_results": {"notes": ["Without the coupling, neither edge is a threefold level that lies clear of the other bands, so no split-off energy is given.", "Spins at the valence edge: the band's two branches lie within 1 meV of each other. The edge is a valley away from the k-points at which time reversal makes them meet, so it has no linear coefficient.", "Spins at the conduction edge: the band's two branches lie within 1 meV of each other. Near Γ they have no splitting that is linear in k, or one with a coefficient under 0.05 eV Å."]}, "run_times": {"this_property": ["r²SCAN+SOC single point with band energies (42 atoms, 3×3×3 k-mesh, with a search for the band edges over many further k-points): 84 s on 16 vCPUs (AMD EPYC)."]}}